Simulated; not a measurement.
{"formula": "Zn4TeSe2S", "space_group": "I-42m", "property": "large polarons", "method": {"name": "r²SCAN, by Fröhlich's model and Feynman's solution of it, from the band masses, the Born charges and the vibrations at Γ", "program": "dft", "known_error": "In our tests on six simple semiconductors and halides, the electrons' coupling lay within 20% of the value that follows from measurements in five (listed by Devreese, arXiv:cond-mat/0004497) and was half of it in CuCl (whose measured phonon we took from memory), and holes, edges of d or f bands and compounds of Pb, Bi or Po weren't tested."}, "notes": ["Spin–orbit coupling is left out. Where an edge is made of the levels of Te or Se, other than s levels, it can change that carrier's mass severalfold, and the other values change with the mass.", "Masses are in electron masses, at the polar phonons' energy from each band edge, and α is the Fröhlich coupling. The model leaves out short-range forces, which can trap a carrier whatever its α.", "The remaining notes are on the crystal's structure and ground state.", "The gap in r²SCAN is typically 20 to 30% too narrow, by our tests.", "With spin–orbit coupling a gap in r²SCAN is usually too narrow, so it needn't be nearer the real one than the gap without."], "structure": {"cell": {"a": 5.711, "c": 11.396}, "sites": [["Zn", "8i", 0.2302, 0.2302, 0.3737], ["Te", "2a", 0, 0, 0], ["Se", "4d", 0, 0.5, 0.25], ["S", "2b", 0, 0, 0.5]], "relaxed_in": "r²SCAN", "starting_structure": "a calculated one from the Alexandria database"}, "values": {"electron_frohlich_coupling": 0.375, "electron_polaron_binding_meV": 12, "electron_polaron_mass_m_e": 0.15, "hole_frohlich_coupling": 0.734, "hole_polaron_binding_meV": 24, "hole_polaron_mass_m_e": 0.65, "mean_longitudinal_polar_phonon_meV": 32}, "ground_state": {"method": "r²SCAN", "program": "dft", "energy_above_hull_meV_per_atom": 22, "magnetic_order": "none"}, "notes_on_the_results": {"notes": ["ε∞ is 6.58 and ε₀ is 9.72, and 1/ε∞ − 1/ε₀, as a mean over directions, is 0.0490. The longitudinal polar modes that screen most lie between 28 and 39 meV.", "Electrons, at Γ: the conductivity mass is 0.14, and α uses ⟨√m⟩² = 0.14. Summed over the polar modes, α is 0.38, and with a mean phonon of 32 meV the length √(ħ/2mω) is 29.4 Å. The polaron is bound by 12.1 meV, and its mass is 0.15.", "Holes, at Γ: the conductivity mass is 0.56, and α uses ⟨√m⟩² = 0.52. Summed over the polar modes, α is 0.73, and with a mean phonon of 32 meV the length √(ħ/2mω) is 15.1 Å. The polaron is bound by 23.8 meV, and its mass is 0.65. With the band's anisotropy, the coupling adds to the polaron's mass, to first order, as α = 0.83 would in a round band. By direction and band, the masses run from about 0.15 to 0.76 or more, so one mass stands for them only roughly.", "Each band within 0.12 eV of an edge is calculated out to 0.4 Å⁻¹ from it, and interpolated smoothly between the calculated directions. The conductivity mass is from the carriers' mean squared speed in those bands, by Boltzmann's weights. Their kT is set to two fifths of the phonons' energy, so that a parabolic band's current would be carried at that energy.", "For the coupling and the range of masses, a band is taken as a parabola in each direction, which understates α and the polaron's mass where it flattens further out. Where it doesn't reach the phonons' energy, the parabola is fitted where it comes nearest to that, and is rough. In the coupling, a split-off band counts by its Boltzmann factor at 300 K, or is left out if it's over 0.04 eV away and flat in some direction. A polaron's mass is the conductivity mass times the factor that Feynman's whole solution gives for the ellipsoid that best fits its band."]}, "run_times": {"this_property": ["r²SCAN DFPT Γ-point phonons, permittivity and Born charges with their ground state (8 atoms, 75 k-points, 7×7×7 k-mesh for the density and further k-points of its own for the field's response): 44 s on 16 vCPUs (AMD EPYC).", "r²SCAN single point with band energies (8 atoms, 75 k-points, bands at 49 k-points): 10 s on 4 vCPUs (AMD EPYC).", "Together these used 12 vCPU-minutes."]}}